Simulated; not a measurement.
{"formula": "Ag2ZnF4", "space_group": "Pbam", "property": "infrared spectrum", "method": {"name": "r²SCAN, from the harmonic vibrations at Γ and the Born charges", "program": "dft", "known_error": "In our tests of r²SCAN on 200 measured infrared and Raman lines of 41 crystals, half of the frequencies were within 1.6% and nine in ten within 7%, soft ones worst, but no intensity was compared with a measurement."}, "notes": ["By symmetry, the optical modes are 6Ag + 6B1g + 3B2g + 3B3g, seen in Raman spectra alone; 3B1u + 7B2u + 7B3u, seen in infrared spectra alone; and 4Au, seen in neither.", "Only a few kinds of bond are examined in naming a mode's motion, so it may also stretch others.", "The lines are at their harmonic, transverse frequencies. Stability away from Γ wasn't calculated. Intensities are areas, averaged over directions and for a mole of the formula as it's written. A relative one has the largest as 100, and is null where symmetry forbids the line. Brackets give the direction of the field that is absorbed. Only the main shares of the kinetic energy are given.", "The remaining notes are on the crystal's structure and ground state.", "r²SCAN puts Cu's and Ag's filled d levels too high, so such a compound's gap is typically 1 to 2 eV too narrow, and can close."], "caution": "Some of these results are doubtful; see the notes after them.", "structure": {"cell": {"a": 6.201, "b": 9.509, "c": 3.115}, "sites": [["Ag", "4g", 0.0485, 0.343, 0], ["Zn", "2b", 0, 0, 0.5], ["F", "4g", 0.1947, 0.0622, 0], ["F", "4h", 0.15, 0.8157, 0.5]], "relaxed_in": "r²SCAN", "starting_structure": "a calculated one from the Open Quantum Materials Database"}, "values": {"infrared_active_lines": 17, "strongest_line_cm-1": 187, "its_intensity_km_per_mol": 275, "total_intensity_km_per_mol": 1331, "highest_polar_longitudinal_frequency_cm-1": 426, "lines": [{"frequency_cm-1": 43, "symmetry": "B2g", "relative_intensity": null, "raman_active": true, "kinetic_energy": "Ag 95%"}, {"frequency_cm-1": 44, "symmetry": "Ag", "relative_intensity": null, "raman_active": true, "kinetic_energy": "Ag 65%, F 35%"}, {"frequency_cm-1": 50, "symmetry": "B2u (∥ b)", "relative_intensity": 7, "raman_active": false, "kinetic_energy": "Ag 44%, F 28%, Zn 28%"}, {"frequency_cm-1": 57, "symmetry": "Au", "relative_intensity": null, "raman_active": false, "kinetic_energy": "Ag 83%"}, {"frequency_cm-1": 57, "symmetry": "B3g", "relative_intensity": null, "raman_active": true, "kinetic_energy": "Ag 100%"}, {"frequency_cm-1": 61, "symmetry": "B1g", "relative_intensity": null, "raman_active": true, "kinetic_energy": "Ag 75%, F 25%"}, {"frequency_cm-1": 62, "symmetry": "B3u (∥ a)", "relative_intensity": 0, "raman_active": false, "kinetic_energy": "Ag 86%"}, {"frequency_cm-1": 64, "symmetry": "Au", "relative_intensity": null, "raman_active": false, "kinetic_energy": "Zn 52%, F 31%, Ag 17%"}, {"frequency_cm-1": 74, "symmetry": "B1u (∥ c)", "relative_intensity": 3, "raman_active": false, "kinetic_energy": "Zn 46%, Ag 35%, F 19%"}, {"frequency_cm-1": 86, "symmetry": "Ag", "relative_intensity": null, "raman_active": true, "kinetic_energy": "Ag 99%"}, {"frequency_cm-1": 108, "symmetry": "B2u (∥ b)", "relative_intensity": 24, "raman_active": false, "kinetic_energy": "Ag 40%, Zn 30%, F 30%"}, {"frequency_cm-1": 115, "symmetry": "B3u (∥ a)", "relative_intensity": 4, "raman_active": false, "kinetic_energy": "Zn 47%, F 40%"}, {"frequency_cm-1": 128, "symmetry": "B1g", "relative_intensity": null, "raman_active": true, "kinetic_energy": "Ag 94%"}, {"frequency_cm-1": 145, "symmetry": "Ag", "relative_intensity": null, "raman_active": true, "kinetic_energy": "F 72%, Ag 28%"}, {"frequency_cm-1": 153, "symmetry": "B1g", "relative_intensity": null, "raman_active": true, "kinetic_energy": "F 73%, Ag 27%"}, {"frequency_cm-1": 155, "symmetry": "B3g", "relative_intensity": null, "raman_active": true, "kinetic_energy": "F 100%"}, {"frequency_cm-1": 157, "symmetry": "Au", "relative_intensity": null, "raman_active": false, "kinetic_energy": "F 86%"}, {"frequency_cm-1": 170, "symmetry": "B3u (∥ a)", "relative_intensity": 5, "raman_active": false, "kinetic_energy": "Zn 51%, Ag 30%, F 19%"}, {"frequency_cm-1": 176, "symmetry": "B2u (∥ b)", "relative_intensity": 4, "raman_active": false, "kinetic_energy": "Ag 48%, F 28%, Zn 25%"}, {"frequency_cm-1": 187, "symmetry": "B1u (∥ c)", "relative_intensity": 100, "raman_active": false, "kinetic_energy": "F 82%"}, {"frequency_cm-1": 192, "symmetry": "B2g", "relative_intensity": null, "raman_active": true, "kinetic_energy": "F 95%"}, {"frequency_cm-1": 219, "symmetry": "B3g", "relative_intensity": null, "raman_active": true, "kinetic_energy": "F 100%", "motion": "stretches Zn–F"}, {"frequency_cm-1": 219, "symmetry": "B2g", "relative_intensity": null, "raman_active": true, "kinetic_energy": "F 100%", "motion": "stretches Zn–F"}, {"frequency_cm-1": 225, "symmetry": "B2u (∥ b)", "relative_intensity": 29, "raman_active": false, "kinetic_energy": "F 52%, Zn 41%"}, {"frequency_cm-1": 227, "symmetry": "B3u (∥ a)", "relative_intensity": 17, "raman_active": false, "kinetic_energy": "F 89%"}, {"frequency_cm-1": 244, "symmetry": "B3u (∥ a)", "relative_intensity": 77, "raman_active": false, "kinetic_energy": "F 80%, Zn 16%"}, {"frequency_cm-1": 253, "symmetry": "Ag", "relative_intensity": null, "raman_active": true, "kinetic_energy": "F 93%"}, {"frequency_cm-1": 273, "symmetry": "B2u (∥ b)", "relative_intensity": 47, "raman_active": false, "kinetic_energy": "F 76%, Zn 23%"}, {"frequency_cm-1": 276, "symmetry": "Ag", "relative_intensity": null, "raman_active": true, "kinetic_energy": "F 99%", "motion": "stretches Zn–F"}, {"frequency_cm-1": 298, "symmetry": "Au", "relative_intensity": null, "raman_active": false, "kinetic_energy": "F 76%, Zn 24%", "motion": "stretches Zn–F"}, {"frequency_cm-1": 301, "symmetry": "B1g", "relative_intensity": null, "raman_active": true, "kinetic_energy": "F 98%"}, {"frequency_cm-1": 302, "symmetry": "B1u (∥ c)", "relative_intensity": 41, "raman_active": false, "kinetic_energy": "F 78%, Zn 22%", "motion": "stretches Zn–F"}, {"frequency_cm-1": 312, "symmetry": "B2u (∥ b)", "relative_intensity": 6, "raman_active": false, "kinetic_energy": "F 88%", "motion": "stretches Zn–F"}, {"frequency_cm-1": 313, "symmetry": "B3u (∥ a)", "relative_intensity": 87, "raman_active": false, "kinetic_energy": "F 77%, Zn 23%", "motion": "stretches Zn–F"}, {"frequency_cm-1": 336, "symmetry": "B1g", "relative_intensity": null, "raman_active": true, "kinetic_energy": "F 99%"}, {"frequency_cm-1": 391, "symmetry": "B2u (∥ b)", "relative_intensity": 31, "raman_active": false, "kinetic_energy": "F 76%, Zn 24%", "motion": "stretches Zn–F"}, {"frequency_cm-1": 408, "symmetry": "B3u (∥ a)", "relative_intensity": 4, "raman_active": false, "kinetic_energy": "F 70%, Zn 30%", "motion": "stretches Zn–F"}, {"frequency_cm-1": 426, "symmetry": "B1g", "relative_intensity": null, "raman_active": true, "kinetic_energy": "F 100%", "motion": "stretches Zn–F"}, {"frequency_cm-1": 430, "symmetry": "Ag", "relative_intensity": null, "raman_active": true, "kinetic_energy": "F 100%", "motion": "stretches Zn–F"}]}, "ground_state": {"method": "r²SCAN", "program": "dft", "energy_above_hull_meV_per_atom": 0, "magnetic_order": "none"}, "notes_on_the_results": {"notes": ["The second strongest line, at 313 cm⁻¹, is 87% as strong as the strongest, so a small error could make them change places.", "The Born charges, as means over directions and each element's atoms, are 1.37 for Ag, 2.29 for Zn and −1.26 for F. A line's dipole needn't follow from the mean Born charges, since their principal values run from 1.16 to 1.70 for Ag."]}, "run_times": {"this_property": ["r²SCAN DFPT Γ-point phonons, permittivity and Born charges with their ground state (14 atoms, 120 k-points, further k-points of its own for the field's response): 59 s on 16 vCPUs (AMD EPYC)."]}}